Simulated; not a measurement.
{"formula": "Y2Mo4O15", "space_group": "P2_1/c", "property": "relaxed structure and ground state", "method": {"name": "r²SCAN", "program": "ABINIT 10.8.3", "in_general": "The crystal is relaxed with density functional theory in ABINIT, a plane-wave PAW code, using r²SCAN, a meta-GGA functional, with spin. DFT starts from a learned potential's guess (PET-MAD or PET-OMat) where that lies near the starting structure, and from the starting structure too where the guess goes far. A few collinear magnetic orders are tried wherever a moment survives, and the relaxation keeps the starting symmetry unless such an order lowers it. All this is at 0 K, for perfectly ordered crystals, without zero-point energy, spin–orbit coupling, a Hubbard U or long-range dispersion forces. ABINIT's PAW files are the JTH set, which was made with PBE.", "caveats": ["With this program's PAW files, the formation energies of some oxides, nitrides and fluorides lay 0.04 to 0.07 eV per atom from another program's in tests."]}, "structure": {"cell": {"a": 6.817, "b": 9.608, "c": 10.579, "beta": 105.32}, "sites": [["Y", "4e", 0.2887, 0.023, 0.7243], ["Mo", "4e", 0.1198, 0.0962, 0.1554], ["Mo", "4e", 0.4194, 0.7436, 0.9891], ["O", "2a", 0, 0, 0], ["O", "4e", 0.0529, 0.0294, 0.292], ["O", "4e", 0.1108, 0.2226, 0.6464], ["O", "4e", 0.2552, 0.6351, 0.3839], ["O", "4e", 0.2815, 0.6526, 0.0818], ["O", "4e", 0.3772, 0.057, 0.1815], ["O", "4e", 0.3804, 0.1678, 0.9005], ["O", "4e", 0.4787, 0.127, 0.6042]], "relaxed_in": "r²SCAN", "starting_structure": "a measured one from the Crystallography Open Database", "before_relaxation": {"space_group": "P2_1/c", "cell": {"a": 6.819, "b": 9.591, "c": 10.53, "beta": 105.59}, "sites": [["Y", "4e", 0.2874, 0.023, 0.7232], ["Mo", "4e", 0.1211, 0.0951, 0.1561], ["Mo", "4e", 0.4183, 0.7432, 0.9887], ["O", "2a", 0, 0, 0], ["O", "4e", 0.0547, 0.028, 0.2933], ["O", "4e", 0.1112, 0.2242, 0.6464], ["O", "4e", 0.2545, 0.6345, 0.3824], ["O", "4e", 0.2776, 0.6528, 0.0796], ["O", "4e", 0.3781, 0.0569, 0.1832], ["O", "4e", 0.3824, 0.1682, 0.8995], ["O", "4e", 0.4782, 0.127, 0.6028]]}}, "values": {"volume_Å3_per_atom": 15.91, "density_g_per_cm3": 3.98, "formation_energy_eV_per_atom": -2.599, "band_gap_eV": 3.75, "least_direct_gap_eV": 3.81, "magnetic_order": "none"}, "measured": ["Measured at an unlisted temperature: a = 6.819 Å, b = 9.591 Å, c = 10.530 Å and β = 105.59° (Laufer et al., New Journal of Chemistry, 2013; COD 7054112). The relaxed volume is 0.8% larger. In the measured cell, the relaxed fractional coordinates put every atom within 0.03 Å of its measured place."], "notes_on_the_results": {"notes": ["Relaxed Y₂Mo₄O₁₅: space group P2_1/c, 42 atoms in the primitive cell, 15.91 Å³ per atom, 3.98 g/cm³", "Neighbours: Y has 7 O at 2.25 to 2.36 Å. Mo1 has 5 O (4 at 1.74 to 1.87 and 1 at 2.51 Å) [MoO₄ tetrahedron, angles 103 to 116°]. Mo2 has 4 O (1 at 1.75, 2 at 1.76 and 1 at 1.79 Å) [MoO₄ tetrahedron]. O1 has 2 Mo at 1.87 Å (180° apart). O2, O3, O5, O6, O7 and O8 have 1 Mo at 1.74 to 1.76 Å and 1 Y at 2.25 to 2.36 Å. O4 has 2 Mo at 1.79 and 2.51 Å and 1 Y at 2.33 Å. The shortest Y–Mo distance is 3.54 Å and Mo–Mo 3.75 Å.", "Formation energy: −2.599 eV per atom, from hcp Y (space group P6_3/mmc, ferromagnetic in r²SCAN, unlike the real metal; the moments lower it by about 40 meV per atom), bcc Mo (space group Im-3m) and O₂ molecules.", "Magnetism: no moments survive from a start with parallel spins.", "Band gap (r²SCAN): 3.75 eV, indirect, from the zone-boundary point k = (0.5, 0, 0) to Γ. The least direct gap is 3.81 eV, at the zone-boundary point k = (0.5, 0, 0). Here k is in the reciprocal axes of the conventional cell."]}, "run_times": {"this_calculation": ["The learned potential PET-MAD, first guess at the structure, which DFT may not use (42 atoms): 17 s on 4 vCPUs (AMD EPYC).", "ABINIT, r²SCAN single point, 2 runs (42 atoms): 18 min (36 k-points) and 25 min (12 k-points, spin-polarised, light settings) on 16 vCPUs (AMD EPYC).", "The learned potential PET-OMat, finite-difference Hessian to precondition DFT's relaxation (42 atoms): 16 s on 4 vCPUs (Intel Xeon).", "ABINIT, r²SCAN relaxation (42 atoms, 12 k-points, 4 steps): 75 min on 16 vCPUs (AMD EPYC).", "ABINIT, r²SCAN single point with band energies (42 atoms, 20 k-points, bands at 56 k-points): 26 min on 16 vCPUs (AMD EPYC).", "Together these used 38 vCPU-hours."]}}